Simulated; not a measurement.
{"material": "amorphous Ta₀.₈Y₀.₂O₁.₄N₀.₆ on GaN", "family": "amorphous insulators on GaN and silicon carbide", "design": {"channel": "GaN", "host": "Ta", "guest": "Y", "share": 0.2, "nitrogen": 0.3}, "what": "one periodic stack of amorphous Ta₀.₈Y₀.₂O₁.₄N₀.₆ and GaN(0001), with two interfaces", "formula": "Ga120Ta28Y7H18N143O55", "method": "Quenched from the melt with the learned potential PET-MAD, and partly relaxed in r²SCAN with the channel's inner planes held. The barriers use this stack's line-up, HSE06 edges for the channel, and dielectric-dependent PBE0 edges for the vibrating glass. The channel is two mirrored halves, whose backs are capped with hydrogen and face each other across a gap.", "check_against_measurements": {"summary": "Barriers for holes were compared with 18 photoemission values from three groups, mostly of simple oxides on GaN. A change of insulator within one group's values was 0.63 eV off, against 1.03 eV for predicting no change, but among the metal oxides alone it was hardly better than predicting no change. Barriers for electrons failed the same check (1.6 eV off, no better than no change), and oxynitrides, the interface's own dipole and the other properties are unchecked.", "properties": {"barrier for holes": {"bar": "missed, with an error in a change of 0.63 eV, where 0.5 was allowed and predicting no change gives 1.03", "least_change_taken_as_resolved": "0.65 eV"}}, "failed": {"barrier for electrons": "an error in a change of 1.63 eV, against a bar of 0.50 and 1.60 for predicting no change"}}, "known_limit": "Against 12 measured cases on GaN and SiC, ten of this method's conduction edges were within about 0.8 eV, as often high as low. MgO's was about 3 eV too low, and that of an oxide of Al and Ti 1.5 eV too high. So a change in the barrier for electrons between insulators was no better than predicting none.", "caveats": ["By our own rule, a cell is partly crystallised if its cations' strongest Bragg peak is over half a perfect crystal's. Glassy ones have 0.15 to 0.4 of it, and some lie between.", "The hybrid's gaps of these glasses can miss those of real films by about 2 eV either way. Silica's is 9.9 eV against a measured 8.9 (Afanas'ev and Stesmans, 2000), and MgO's barriers on GaN are 2.3 eV for holes and 0.1 for electrons, against a measured 1.2 and 2.8 (Supardan and colleagues, 2019)."], "against_photoemission": "This very pair wasn't compared. In the check's Ta₂O₅ on GaN, the insulator's conduction edge over the channel's valence edge is 0.78 eV above one group's measured value, and the barrier for holes is 0.44 eV above one group's measured value. Nitrogen moves the valence edge, and this design may miss by another amount.", "quench_ps": 14.1, "partly_crystallised": false, "strongest_bragg_peak_of_the_cations": 0.261, "barriers_ev": {"electrons": 0.393, "holes": 0.436}, "r2scan_gap_at_one_k_point_ev": 2.306, "largest_force_left_ev_angstrom": 0.079, "structure_from_learned_potential": {"lattice_angstrom": [[9.567, 5.524, 0.0], [-9.567, 5.524, 0.0], [0.0, 0.0, 45.767]], "sites_fractional": [["Ga", 0.0019, 0.5001, 0.6094], ["Ga", 0.1688, 0.8346, 0.6114], ["Ga", 0.0004, 0.0034, 0.6144], ["Ga", 0.1678, 0.3336, 0.6112], ["Ga", 0.3357, 0.6659, 0.6125], ["Ga", 0.3327, 0.1617, 0.6104], ["Ga", 0.5004, 0.5022, 0.6129], ["Ga", 0.6665, 0.8307, 0.6168], ["Ga", 0.5031, 0.9997, 0.6126], ["Ga", 0.6731, 0.3338, 0.6113], ["Ga", 0.8338, 0.6636, 0.6182], ["Ga", 0.8316, 0.1647, 0.6109], ["N", 0.1695, 0.6679, 0.5982], ["N", 0.335, 0.9974, 0.5979], ["N", 0.1675, 0.1652, 0.5987], ["N", 0.3345, 0.4999, 0.5987], ["N", 0.502, 0.8303, 0.5993], ["N", 0.5018, 0.3333, 0.5993], ["N", 0.6709, 0.6667, 0.6011], ["N", 0.8322, 0.9967, 0.5991], ["N", 0.6679, 0.1675, 0.5975], ["N", 0.8359, 0.5044, 0.5986], ["N", 0.9983, 0.8326, 0.6015], ["N", 0.9993, 0.3325, 0.5978], ["Ga", 0.1678, 0.6673, 0.5557], ["Ga", 0.334, 0.9994, 0.5556], ["Ga", 0.166, 0.1657, 0.556], ["Ga", 0.3339, 0.5003, 0.556], ["Ga", 0.5012, 0.8329, 0.5568], ["Ga", 0.5005, 0.3339, 0.5563], ["Ga", 0.6683, 0.6677, 0.5576], ["Ga", 0.8326, 0.9985, 0.5567], ["Ga", 0.6667, 0.1667, 0.5555], ["Ga", 0.8332, 0.5017, 0.5561], ["Ga", 0.9985, 0.8327, 0.5574], ["Ga", 0.9995, 0.3327, 0.5554], ["N", 0.0, 0.5, 0.5423], ["N", 0.1667, 0.8333, 0.5423], ["N", 0.0, 0.0, 0.5423], ["N", 0.1667, 0.3333, 0.5423], ["N", 0.3333, 0.6667, 0.5423], ["N", 0.3333, 0.1667, 0.5423], ["N", 0.5, 0.5, 0.5423], ["N", 0.6667, 0.8333, 0.5423], ["N", 0.5, 0.0, 0.5423], ["N", 0.6667, 0.3333, 0.5423], ["N", 0.8333, 0.6667, 0.5423], ["N", 0.8333, 0.1667, 0.5423], ["Ga", 0.0, 0.5, 0.4996], ["Ga", 0.1667, 0.8333, 0.4996], ["Ga", 0.0, 0.0, 0.4996], ["Ga", 0.1667, 0.3333, 0.4996], ["Ga", 0.3333, 0.6667, 0.4996], ["Ga", 0.3333, 0.1667, 0.4996], ["Ga", 0.5, 0.5, 0.4996], ["Ga", 0.6667, 0.8333, 0.4996], ["Ga", 0.5, 0.0, 0.4996], ["Ga", 0.6667, 0.3333, 0.4996], ["Ga", 0.8333, 0.6667, 0.4996], ["Ga", 0.8333, 0.1667, 0.4996], ["N", 0.1667, 0.6667, 0.4856], ["N", 0.3333, 1.0, 0.4856], ["N", 0.1667, 0.1667, 0.4856], ["N", 0.3333, 0.5, 0.4856], ["N", 0.5, 0.8333, 0.4856], ["N", 0.5, 0.3333, 0.4856], ["N", 0.6667, 0.6667, 0.4856], ["N", 0.8333, 1.0, 0.4856], ["N", 0.6667, 0.1667, 0.4856], ["N", 0.8333, 0.5, 0.4856], ["N", 0.0, 0.8333, 0.4856], ["N", 1.0, 0.3333, 0.4856], ["Ga", 0.1667, 0.6667, 0.4428], ["Ga", 0.3333, 1.0, 0.4428], ["Ga", 0.1667, 0.1667, 0.4428], ["Ga", 0.3333, 0.5, 0.4428], ["Ga", 0.5, 0.8333, 0.4428], ["Ga", 0.5, 0.3333, 0.4428], ["Ga", 0.6667, 0.6667, 0.4428], ["Ga", 0.8333, 1.0, 0.4428], ["Ga", 0.6667, 0.1667, 0.4428], ["Ga", 0.8333, 0.5, 0.4428], ["Ga", 0.0, 0.8333, 0.4428], ["Ga", 1.0, 0.3333, 0.4428], ["N", 0.0, 0.5, 0.4288], ["N", 0.1667, 0.8333, 0.4288], ["N", 0.0, 0.0, 0.4288], ["N", 0.1667, 0.3333, 0.4288], ["N", 0.3333, 0.6667, 0.4288], ["N", 0.3333, 0.1667, 0.4288], ["N", 0.5, 0.5, 0.4288], ["N", 0.6667, 0.8333, 0.4288], ["N", 0.5, 0.0, 0.4288], ["N", 0.6667, 0.3333, 0.4288], ["N", 0.8333, 0.6667, 0.4288], ["N", 0.8333, 0.1667, 0.4288], ["Ga", 0.0, 0.5, 0.3861], ["Ga", 0.1667, 0.8333, 0.3861], ["Ga", 0.0, 0.0, 0.3861], ["Ga", 0.1667, 0.3333, 0.3861], ["Ga", 0.3333, 0.6667, 0.3861], ["Ga", 0.3333, 0.1667, 0.3861], ["Ga", 0.5, 0.5, 0.3861], ["Ga", 0.6667, 0.8333, 0.3861], ["Ga", 0.5, 0.0, 0.3861], ["Ga", 0.6667, 0.3333, 0.3861], ["Ga", 0.8333, 0.6667, 0.3861], ["Ga", 0.8333, 0.1667, 0.3861], ["N", 0.1667, 0.6667, 0.3721], ["N", 0.3333, 1.0, 0.3721], ["N", 0.1667, 0.1667, 0.3721], ["N", 0.3333, 0.5, 0.3721], ["N", 0.5, 0.8333, 0.3721], ["N", 0.5, 0.3333, 0.3721], ["N", 0.6667, 0.6667, 0.3721], ["N", 0.8333, 1.0, 0.3721], ["N", 0.6667, 0.1667, 0.3721], ["N", 0.8333, 0.5, 0.3721], ["N", 0.0, 0.8333, 0.3721], ["N", 1.0, 0.3333, 0.3721], ["H", 0.3333, 1.0, 0.3498], ["H", 0.1667, 0.1667, 0.3498], ["H", 0.3333, 0.5, 0.3498], ["H", 0.5, 0.8333, 0.3498], ["H", 0.6667, 0.6667, 0.3498], ["H", 0.6667, 0.1667, 0.3498], ["H", 0.8333, 0.5, 0.3498], ["H", 0.0, 0.8333, 0.3498], ["H", 1.0, 0.3333, 0.3498], ["Ga", 0.9951, 0.501, 0.0014], ["Ga", 0.1653, 0.8364, 0.0009], ["Ga", 0.9971, 0.0033, 0.998], ["Ga", 0.164, 0.3328, 0.0012], ["Ga", 0.3267, 0.6634, 0.0018], ["Ga", 0.3317, 0.1671, 0.0002], ["Ga", 0.4963, 0.5037, 0.9995], ["Ga", 0.6654, 0.8357, 0.0001], ["Ga", 0.4987, 0.0019, 0.0017], ["Ga", 0.6651, 0.3348, 0.0013], ["Ga", 0.8324, 0.6704, 0.9995], ["Ga", 0.8305, 0.1698, 0.9989], ["N", 0.1622, 0.669, 0.0149], ["N", 0.3307, 0.0013, 0.0148], ["N", 0.165, 0.1664, 0.0142], ["N", 0.3295, 0.4992, 0.0154], ["N", 0.4958, 0.8321, 0.0137], ["N", 0.4968, 0.3358, 0.0133], ["N", 0.6657, 0.6684, 0.014], ["N", 0.8315, 0.0024, 0.0139], ["N", 0.6639, 0.1685, 0.0147], ["N", 0.8307, 0.5034, 0.0149], ["N", 0.9985, 0.8369, 0.0133], ["N", 0.9986, 0.3361, 0.0139], ["Ga", 0.166, 0.6671, 0.0571], ["Ga", 0.3328, 0.0002, 0.0571], ["Ga", 0.1662, 0.166, 0.0565], ["Ga", 0.333, 0.4995, 0.0572], ["Ga", 0.4999, 0.8331, 0.0567], ["Ga", 0.4993, 0.3338, 0.0564], ["Ga", 0.6668, 0.6669, 0.0564], ["Ga", 0.8337, 0.0005, 0.0562], ["Ga", 0.667, 0.1671, 0.0569], ["Ga", 0.8332, 0.501, 0.057], ["Ga", 0.9996, 0.8341, 0.0562], ["Ga", 0.9998, 0.3334, 0.0566], ["N", 0.0, 0.5, 0.0707], ["N", 0.1667, 0.8333, 0.0707], ["N", 0.0, 0.0, 0.0707], ["N", 0.1667, 0.3333, 0.0707], ["N", 0.3333, 0.6667, 0.0707], ["N", 0.3333, 0.1667, 0.0707], ["N", 0.5, 0.5, 0.0707], ["N", 0.6667, 0.8333, 0.0707], ["N", 0.5, 0.0, 0.0707], ["N", 0.6667, 0.3333, 0.0707], ["N", 0.8333, 0.6667, 0.0707], ["N", 0.8333, 0.1667, 0.0707], ["Ga", 0.0, 0.5, 0.1135], ["Ga", 0.1667, 0.8333, 0.1135], ["Ga", 0.0, 0.0, 0.1135], ["Ga", 0.1667, 0.3333, 0.1135], ["Ga", 0.3333, 0.6667, 0.1135], ["Ga", 0.3333, 0.1667, 0.1135], ["Ga", 0.5, 0.5, 0.1135], ["Ga", 0.6667, 0.8333, 0.1135], ["Ga", 0.5, 0.0, 0.1135], ["Ga", 0.6667, 0.3333, 0.1135], ["Ga", 0.8333, 0.6667, 0.1135], ["Ga", 0.8333, 0.1667, 0.1135], ["N", 0.1667, 0.6667, 0.1275], ["N", 0.3333, 1.0, 0.1275], ["N", 0.1667, 0.1667, 0.1275], ["N", 0.3333, 0.5, 0.1275], ["N", 0.5, 0.8333, 0.1275], ["N", 0.5, 0.3333, 0.1275], ["N", 0.6667, 0.6667, 0.1275], ["N", 0.8333, 1.0, 0.1275], ["N", 0.6667, 0.1667, 0.1275], ["N", 0.8333, 0.5, 0.1275], ["N", 0.0, 0.8333, 0.1275], ["N", 1.0, 0.3333, 0.1275], ["Ga", 0.1667, 0.6667, 0.1702], ["Ga", 0.3333, 1.0, 0.1702], ["Ga", 0.1667, 0.1667, 0.1702], ["Ga", 0.3333, 0.5, 0.1702], ["Ga", 0.5, 0.8333, 0.1702], ["Ga", 0.5, 0.3333, 0.1702], ["Ga", 0.6667, 0.6667, 0.1702], ["Ga", 0.8333, 1.0, 0.1702], ["Ga", 0.6667, 0.1667, 0.1702], ["Ga", 0.8333, 0.5, 0.1702], ["Ga", 0.0, 0.8333, 0.1702], ["Ga", 1.0, 0.3333, 0.1702], ["N", 0.0, 0.5, 0.1842], ["N", 0.1667, 0.8333, 0.1842], ["N", 0.0, 0.0, 0.1842], ["N", 0.1667, 0.3333, 0.1842], ["N", 0.3333, 0.6667, 0.1842], ["N", 0.3333, 0.1667, 0.1842], ["N", 0.5, 0.5, 0.1842], ["N", 0.6667, 0.8333, 0.1842], ["N", 0.5, 0.0, 0.1842], ["N", 0.6667, 0.3333, 0.1842], ["N", 0.8333, 0.6667, 0.1842], ["N", 0.8333, 0.1667, 0.1842], ["Ga", 0.0, 0.5, 0.227], ["Ga", 0.1667, 0.8333, 0.227], ["Ga", 0.0, 0.0, 0.227], ["Ga", 0.1667, 0.3333, 0.227], ["Ga", 0.3333, 0.6667, 0.227], ["Ga", 0.3333, 0.1667, 0.227], ["Ga", 0.5, 0.5, 0.227], ["Ga", 0.6667, 0.8333, 0.227], ["Ga", 0.5, 0.0, 0.227], ["Ga", 0.6667, 0.3333, 0.227], ["Ga", 0.8333, 0.6667, 0.227], ["Ga", 0.8333, 0.1667, 0.227], ["N", 0.1667, 0.6667, 0.241], ["N", 0.3333, 1.0, 0.241], ["N", 0.1667, 0.1667, 0.241], ["N", 0.3333, 0.5, 0.241], ["N", 0.5, 0.8333, 0.241], ["N", 0.5, 0.3333, 0.241], ["N", 0.6667, 0.6667, 0.241], ["N", 0.8333, 1.0, 0.241], ["N", 0.6667, 0.1667, 0.241], ["N", 0.8333, 0.5, 0.241], ["N", 0.0, 0.8333, 0.241], ["N", 1.0, 0.3333, 0.241], ["H", 0.3333, 1.0, 0.2633], ["H", 0.1667, 0.1667, 0.2633], ["H", 0.3333, 0.5, 0.2633], ["H", 0.5, 0.8333, 0.2633], ["H", 0.6667, 0.6667, 0.2633], ["H", 0.6667, 0.1667, 0.2633], ["H", 0.8333, 0.5, 0.2633], ["H", 0.0, 0.8333, 0.2633], ["H", 1.0, 0.3333, 0.2633], ["N", 0.9499, 0.2345, 0.7477], ["O", 0.9544, 0.8981, 0.8651], ["O", 0.2784, 0.7986, 0.7032], ["O", 0.3017, 0.3447, 0.9134], ["O", 0.9809, 0.5272, 0.9609], ["O", 0.3269, 0.3386, 0.8141], ["Ta", 0.8154, 0.7424, 0.8396], ["N", 0.84, 0.3424, 0.7751], ["O", 0.9724, 0.8573, 0.7325], ["O", 0.1758, 0.0911, 0.8372], ["O", 0.4937, 0.1213, 0.9057], ["O", 0.2845, 0.2324, 0.7582], ["Ta", 0.6836, 0.002, 0.8414], ["O", 0.1897, 0.8331, 0.6528], ["O", 0.9728, 0.3342, 0.6969], ["Ta", 0.249, 0.5814, 0.7702], ["Y", 0.1636, 0.8178, 0.7423], ["N", 0.6862, 0.3516, 0.6536], ["Ta", 0.7934, 0.4997, 0.9345], ["Ta", 0.1407, 0.2646, 0.7415], ["O", 0.3574, 0.1574, 0.6513], ["O", 0.494, 0.8865, 0.8651], ["O", 0.3368, 0.776, 0.7612], ["Ta", 0.1633, 0.1635, 0.9338], ["O", 0.1453, 0.3077, 0.8578], ["Ta", 0.6483, 0.2244, 0.795], ["O", 0.5325, 0.8685, 0.8094], ["Y", 0.5731, 0.9392, 0.7578], ["Ta", 0.1795, 0.6787, 0.6724], ["N", 0.7344, 0.0889, 0.8844], ["N", 0.0094, 0.024, 0.9571], ["O", 0.1821, 0.6961, 0.866], ["N", 0.3655, 0.6023, 0.8516], ["Ta", 0.2373, 0.1217, 0.7981], ["N", 0.844, 0.6509, 0.6623], ["Ta", 0.319, 0.4944, 0.9355], ["O", 0.823, 0.178, 0.9603], ["O", 0.475, 0.0071, 0.9621], ["Ta", 0.3583, 0.7298, 0.8835], ["N", 0.4444, 0.2062, 0.7975], ["O", 0.8014, 0.6147, 0.8684], ["N", 0.4968, 0.2769, 0.7044], ["Ta", 0.2399, 0.4364, 0.8295], ["O", 0.0339, 0.5926, 0.7037], ["Ta", 0.0343, 0.0977, 0.8617], ["O", 0.1342, 0.3155, 0.6502], ["Y", 0.9742, 0.8478, 0.9218], ["O", 0.5508, 0.4277, 0.7584], ["Y", 0.8152, 0.0379, 0.9299], ["O", 0.6672, 0.8398, 0.9598], ["Ta", 0.5249, 0.4254, 0.798], ["O", 0.4873, 0.4789, 0.6535], ["N", 0.9896, 0.6478, 0.9119], ["O", 0.563, 0.9651, 0.7099], ["Y", 0.9358, 0.5307, 0.803], ["O", 0.8345, 0.6776, 0.9583], ["N", 0.6756, 0.8348, 0.6583], ["Ta", 0.8491, 0.492, 0.6757], ["O", 0.8783, 0.8043, 0.7985], ["O", 0.3228, 0.1452, 0.9589], ["Ta", 0.9812, 0.6101, 0.8677], ["O", 0.1806, 0.3258, 0.9606], ["O", 0.9271, 0.447, 0.8482], ["N", 0.732, 0.1017, 0.8008], ["N", 0.5315, 0.0091, 0.6523], ["N", 0.4803, 0.5398, 0.9599], ["Ta", 0.9248, 0.923, 0.7669], ["Ta", 0.1396, 0.6573, 0.9374], ["O", 0.3103, 0.8275, 0.9158], ["O", 0.1922, 0.5517, 0.9115], ["O", 0.6209, 0.1729, 0.8419], ["O", 0.3158, 0.0333, 0.7307], ["O", 0.7953, 0.4164, 0.7164], ["O", 0.7783, 0.83, 0.9114], ["O", 0.9022, 0.1127, 0.8371], ["Ta", 0.52, 0.7001, 0.824], ["O", 0.2673, 0.6188, 0.9631], ["Ta", 0.6218, 0.6847, 0.9322], ["O", 0.7542, 0.9008, 0.7581], ["Ta", 0.6658, 0.9882, 0.6746], ["N", 0.0471, 0.1233, 0.7807], ["O", 0.1985, 0.0181, 0.9143], ["Ta", 0.9965, 0.197, 0.676], ["N", 0.705, 0.8407, 0.8452], ["O", 0.8294, 0.1548, 0.6518], ["O", 0.0002, 0.0231, 0.6548], ["O", 0.8455, 0.0342, 0.6984], ["Ta", 0.3565, 0.0118, 0.9343], ["Ta", 0.4545, 0.2159, 0.7441], ["O", 0.1299, 0.1909, 0.7051], ["O", 0.1566, 0.9445, 0.7813], ["Ta", 0.9496, 0.4132, 0.7344], ["Y", 0.8659, 0.8546, 0.6837], ["O", 0.6833, 0.369, 0.9618], ["O", 0.0058, 0.5194, 0.6507], ["N", 0.1003, 0.4308, 0.802], ["N", 0.5746, 0.1465, 0.7573], ["O", 0.6635, 0.5392, 0.9181], ["O", 0.6963, 0.4176, 0.8077], ["N", 0.4652, 0.6669, 0.9107], ["N", 0.0271, 0.1216, 0.9028], ["N", 0.3957, 0.5766, 0.7918], ["Ta", 0.9282, 0.2285, 0.7901], ["Ta", 0.5065, 0.3289, 0.6656], ["O", 0.303, 0.6418, 0.6531], ["O", 0.989, 0.7093, 0.8322], ["O", 0.0596, 0.5913, 0.7611], ["O", 0.1766, 0.8329, 0.959], ["Y", 0.3908, 0.0123, 0.6855], ["Ta", 0.6593, 0.2036, 0.8827], ["N", 0.6283, 0.6001, 0.8208], ["O", 0.7795, 0.3731, 0.9026], ["N", 0.2057, 0.4625, 0.7376]]}, "structure_after_r2scan": {"lattice_angstrom": [[9.567, 5.524, 0.0], [-9.567, 5.524, 0.0], [0.0, 0.0, 45.767]], "sites_fractional": [["Ga", 0.0027, 0.4995, 0.6097], ["Ga", 0.1697, 0.8334, 0.6116], ["Ga", 0.0014, 0.0021, 0.6147], ["Ga", 0.1682, 0.3321, 0.6116], ["Ga", 0.3364, 0.665, 0.6125], ["Ga", 0.3349, 0.1614, 0.6107], ["Ga", 0.5013, 0.5014, 0.6131], ["Ga", 0.6677, 0.8293, 0.6166], ["Ga", 0.5048, 0.9983, 0.6129], ["Ga", 0.6744, 0.3332, 0.6119], ["Ga", 0.8351, 0.6629, 0.6181], ["Ga", 0.8327, 0.1633, 0.6112], ["N", 0.1702, 0.667, 0.5981], ["N", 0.3363, 0.9966, 0.5981], ["N", 0.1691, 0.1643, 0.5989], ["N", 0.3348, 0.4984, 0.5988], ["N", 0.503, 0.8289, 0.5992], ["N", 0.5034, 0.3328, 0.5992], ["N", 0.6717, 0.6652, 0.6009], ["N", 0.8338, 0.9962, 0.5992], ["N", 0.6694, 0.1669, 0.5978], ["N", 0.8369, 0.5034, 0.5987], ["N", 0.9995, 0.8319, 0.6013], ["N", 0.0001, 0.3315, 0.5981], ["Ga", 0.1679, 0.6672, 0.5558], ["Ga", 0.3342, 0.9993, 0.5558], ["Ga", 0.1662, 0.1656, 0.5563], ["Ga", 0.3339, 0.5001, 0.5562], ["Ga", 0.5012, 0.8328, 0.5568], ["Ga", 0.5008, 0.3339, 0.5564], ["Ga", 0.6684, 0.6675, 0.5576], ["Ga", 0.8328, 0.9985, 0.5568], ["Ga", 0.6669, 0.1667, 0.5558], ["Ga", 0.8333, 0.5016, 0.5563], ["Ga", 0.9986, 0.8326, 0.5575], ["Ga", 0.9995, 0.3326, 0.5557], ["N", 0.0, 0.5, 0.5423], ["N", 0.1667, 0.8333, 0.5423], ["N", 0.0, 0.0, 0.5423], ["N", 0.1667, 0.3333, 0.5423], ["N", 0.3333, 0.6667, 0.5423], ["N", 0.3333, 0.1667, 0.5423], ["N", 0.5, 0.5, 0.5423], ["N", 0.6667, 0.8333, 0.5423], ["N", 0.5, 0.0, 0.5423], ["N", 0.6667, 0.3333, 0.5423], ["N", 0.8333, 0.6667, 0.5423], ["N", 0.8333, 0.1667, 0.5423], ["Ga", 0.0, 0.5, 0.4996], ["Ga", 0.1667, 0.8333, 0.4996], ["Ga", 0.0, 0.0, 0.4996], ["Ga", 0.1667, 0.3333, 0.4996], ["Ga", 0.3333, 0.6667, 0.4996], ["Ga", 0.3333, 0.1667, 0.4996], ["Ga", 0.5, 0.5, 0.4996], ["Ga", 0.6667, 0.8333, 0.4996], ["Ga", 0.5, 0.0, 0.4996], ["Ga", 0.6667, 0.3333, 0.4996], ["Ga", 0.8333, 0.6667, 0.4996], ["Ga", 0.8333, 0.1667, 0.4996], ["N", 0.1667, 0.6667, 0.4856], ["N", 0.3333, 1.0, 0.4856], ["N", 0.1667, 0.1667, 0.4856], ["N", 0.3333, 0.5, 0.4856], ["N", 0.5, 0.8333, 0.4856], ["N", 0.5, 0.3333, 0.4856], ["N", 0.6667, 0.6667, 0.4856], ["N", 0.8333, 1.0, 0.4856], ["N", 0.6667, 0.1667, 0.4856], ["N", 0.8333, 0.5, 0.4856], ["N", 0.0, 0.8333, 0.4856], ["N", 1.0, 0.3333, 0.4856], ["Ga", 0.1667, 0.6667, 0.4428], ["Ga", 0.3333, 1.0, 0.4428], ["Ga", 0.1667, 0.1667, 0.4428], ["Ga", 0.3333, 0.5, 0.4428], ["Ga", 0.5, 0.8333, 0.4428], ["Ga", 0.5, 0.3333, 0.4428], ["Ga", 0.6667, 0.6667, 0.4428], ["Ga", 0.8333, 1.0, 0.4428], ["Ga", 0.6667, 0.1667, 0.4428], ["Ga", 0.8333, 0.5, 0.4428], ["Ga", 0.0, 0.8333, 0.4428], ["Ga", 1.0, 0.3333, 0.4428], ["N", 0.0, 0.5, 0.4288], ["N", 0.1667, 0.8333, 0.4288], ["N", 0.0, 0.0, 0.4288], ["N", 0.1667, 0.3333, 0.4288], ["N", 0.3333, 0.6667, 0.4288], ["N", 0.3333, 0.1667, 0.4288], ["N", 0.5, 0.5, 0.4288], ["N", 0.6667, 0.8333, 0.4288], ["N", 0.5, 0.0, 0.4288], ["N", 0.6667, 0.3333, 0.4288], ["N", 0.8333, 0.6667, 0.4288], ["N", 0.8333, 0.1667, 0.4288], ["Ga", 0.0, 0.5, 0.3861], ["Ga", 0.1667, 0.8333, 0.3861], ["Ga", 0.0, 0.0, 0.3861], ["Ga", 0.1667, 0.3333, 0.3861], ["Ga", 0.3333, 0.6667, 0.3861], ["Ga", 0.3333, 0.1667, 0.3861], ["Ga", 0.5, 0.5, 0.3861], ["Ga", 0.6667, 0.8333, 0.3861], ["Ga", 0.5, 0.0, 0.3861], ["Ga", 0.6667, 0.3333, 0.3861], ["Ga", 0.8333, 0.6667, 0.3861], ["Ga", 0.8333, 0.1667, 0.3861], ["N", 0.1667, 0.6667, 0.3721], ["N", 0.3333, 1.0, 0.3721], ["N", 0.1667, 0.1667, 0.3721], ["N", 0.3333, 0.5, 0.3721], ["N", 0.5, 0.8333, 0.3721], ["N", 0.5, 0.3333, 0.3721], ["N", 0.6667, 0.6667, 0.3721], ["N", 0.8333, 1.0, 0.3721], ["N", 0.6667, 0.1667, 0.3721], ["N", 0.8333, 0.5, 0.3721], ["N", 0.0, 0.8333, 0.3721], ["N", 1.0, 0.3333, 0.3721], ["H", 0.3333, 1.0, 0.3498], ["H", 0.1667, 0.1667, 0.3498], ["H", 0.3333, 0.5, 0.3498], ["H", 0.5, 0.8333, 0.3498], ["H", 0.6667, 0.6667, 0.3498], ["H", 0.6667, 0.1667, 0.3498], ["H", 0.8333, 0.5, 0.3498], ["H", 0.0, 0.8333, 0.3498], ["H", 1.0, 0.3333, 0.3498], ["Ga", 0.9956, 0.501, 0.0015], ["Ga", 0.1663, 0.8366, 0.0008], ["Ga", 0.9973, 0.0031, 0.9975], ["Ga", 0.1646, 0.3322, 0.0016], ["Ga", 0.3264, 0.6628, 0.0021], ["Ga", 0.3322, 0.1666, 0.9997], ["Ga", 0.4967, 0.504, 0.9993], ["Ga", 0.6656, 0.8357, 0.9996], ["Ga", 0.4991, 0.0016, 0.001], ["Ga", 0.6659, 0.3347, 0.0006], ["Ga", 0.8333, 0.6703, 0.9997], ["Ga", 0.831, 0.1693, 0.9986], ["N", 0.1622, 0.6691, 0.015], ["N", 0.3319, 0.0016, 0.0145], ["N", 0.166, 0.1657, 0.0141], ["N", 0.33, 0.499, 0.0155], ["N", 0.4962, 0.8321, 0.0134], ["N", 0.4977, 0.3356, 0.0128], ["N", 0.6665, 0.6689, 0.0137], ["N", 0.8319, 0.0021, 0.0137], ["N", 0.6643, 0.1682, 0.0143], ["N", 0.8306, 0.503, 0.0147], ["N", 0.9995, 0.837, 0.0131], ["N", 0.999, 0.3358, 0.0138], ["Ga", 0.1659, 0.6671, 0.0572], ["Ga", 0.3331, 0.0004, 0.0569], ["Ga", 0.1663, 0.1658, 0.0565], ["Ga", 0.3331, 0.4995, 0.0573], ["Ga", 0.5001, 0.8333, 0.0565], ["Ga", 0.4994, 0.3337, 0.0561], ["Ga", 0.6668, 0.6671, 0.0563], ["Ga", 0.8337, 0.0005, 0.056], ["Ga", 0.667, 0.1671, 0.0566], ["Ga", 0.8329, 0.5008, 0.057], ["Ga", 0.9998, 0.8343, 0.0561], ["Ga", 0.9997, 0.3333, 0.0566], ["N", 0.0, 0.5, 0.0707], ["N", 0.1667, 0.8333, 0.0707], ["N", 0.0, 0.0, 0.0707], ["N", 0.1667, 0.3333, 0.0707], ["N", 0.3333, 0.6667, 0.0707], ["N", 0.3333, 0.1667, 0.0707], ["N", 0.5, 0.5, 0.0707], ["N", 0.6667, 0.8333, 0.0707], ["N", 0.5, 0.0, 0.0707], ["N", 0.6667, 0.3333, 0.0707], ["N", 0.8333, 0.6667, 0.0707], ["N", 0.8333, 0.1667, 0.0707], ["Ga", 0.0, 0.5, 0.1135], ["Ga", 0.1667, 0.8333, 0.1135], ["Ga", 0.0, 0.0, 0.1135], ["Ga", 0.1667, 0.3333, 0.1135], ["Ga", 0.3333, 0.6667, 0.1135], ["Ga", 0.3333, 0.1667, 0.1135], ["Ga", 0.5, 0.5, 0.1135], ["Ga", 0.6667, 0.8333, 0.1135], ["Ga", 0.5, 0.0, 0.1135], ["Ga", 0.6667, 0.3333, 0.1135], ["Ga", 0.8333, 0.6667, 0.1135], ["Ga", 0.8333, 0.1667, 0.1135], ["N", 0.1667, 0.6667, 0.1275], ["N", 0.3333, 1.0, 0.1275], ["N", 0.1667, 0.1667, 0.1275], ["N", 0.3333, 0.5, 0.1275], ["N", 0.5, 0.8333, 0.1275], ["N", 0.5, 0.3333, 0.1275], ["N", 0.6667, 0.6667, 0.1275], ["N", 0.8333, 1.0, 0.1275], ["N", 0.6667, 0.1667, 0.1275], ["N", 0.8333, 0.5, 0.1275], ["N", 0.0, 0.8333, 0.1275], ["N", 1.0, 0.3333, 0.1275], ["Ga", 0.1667, 0.6667, 0.1702], ["Ga", 0.3333, 1.0, 0.1702], ["Ga", 0.1667, 0.1667, 0.1702], ["Ga", 0.3333, 0.5, 0.1702], ["Ga", 0.5, 0.8333, 0.1702], ["Ga", 0.5, 0.3333, 0.1702], ["Ga", 0.6667, 0.6667, 0.1702], ["Ga", 0.8333, 1.0, 0.1702], ["Ga", 0.6667, 0.1667, 0.1702], ["Ga", 0.8333, 0.5, 0.1702], ["Ga", 0.0, 0.8333, 0.1702], ["Ga", 1.0, 0.3333, 0.1702], ["N", 0.0, 0.5, 0.1842], ["N", 0.1667, 0.8333, 0.1842], ["N", 0.0, 0.0, 0.1842], ["N", 0.1667, 0.3333, 0.1842], ["N", 0.3333, 0.6667, 0.1842], ["N", 0.3333, 0.1667, 0.1842], ["N", 0.5, 0.5, 0.1842], ["N", 0.6667, 0.8333, 0.1842], ["N", 0.5, 0.0, 0.1842], ["N", 0.6667, 0.3333, 0.1842], ["N", 0.8333, 0.6667, 0.1842], ["N", 0.8333, 0.1667, 0.1842], ["Ga", 0.0, 0.5, 0.227], ["Ga", 0.1667, 0.8333, 0.227], ["Ga", 0.0, 0.0, 0.227], ["Ga", 0.1667, 0.3333, 0.227], ["Ga", 0.3333, 0.6667, 0.227], ["Ga", 0.3333, 0.1667, 0.227], ["Ga", 0.5, 0.5, 0.227], ["Ga", 0.6667, 0.8333, 0.227], ["Ga", 0.5, 0.0, 0.227], ["Ga", 0.6667, 0.3333, 0.227], ["Ga", 0.8333, 0.6667, 0.227], ["Ga", 0.8333, 0.1667, 0.227], ["N", 0.1667, 0.6667, 0.241], ["N", 0.3333, 1.0, 0.241], ["N", 0.1667, 0.1667, 0.241], ["N", 0.3333, 0.5, 0.241], ["N", 0.5, 0.8333, 0.241], ["N", 0.5, 0.3333, 0.241], ["N", 0.6667, 0.6667, 0.241], ["N", 0.8333, 1.0, 0.241], ["N", 0.6667, 0.1667, 0.241], ["N", 0.8333, 0.5, 0.241], ["N", 0.0, 0.8333, 0.241], ["N", 1.0, 0.3333, 0.241], ["H", 0.3333, 1.0, 0.2633], ["H", 0.1667, 0.1667, 0.2633], ["H", 0.3333, 0.5, 0.2633], ["H", 0.5, 0.8333, 0.2633], ["H", 0.6667, 0.6667, 0.2633], ["H", 0.6667, 0.1667, 0.2633], ["H", 0.8333, 0.5, 0.2633], ["H", 0.0, 0.8333, 0.2633], ["H", 1.0, 0.3333, 0.2633], ["N", 0.9447, 0.2258, 0.7491], ["O", 0.9499, 0.8946, 0.8639], ["O", 0.2814, 0.7997, 0.7031], ["O", 0.2974, 0.3432, 0.9133], ["O", 0.9823, 0.5281, 0.9611], ["O", 0.3179, 0.3303, 0.8139], ["Ta", 0.8148, 0.7343, 0.8396], ["N", 0.8445, 0.3423, 0.7761], ["O", 0.9744, 0.8538, 0.7331], ["O", 0.1783, 0.0891, 0.8385], ["O", 0.5031, 0.1302, 0.9052], ["O", 0.2771, 0.2214, 0.7587], ["Ta", 0.6819, 0.9994, 0.8413], ["O", 0.1885, 0.8303, 0.6527], ["O", 0.9697, 0.3276, 0.6974], ["Ta", 0.2492, 0.5767, 0.7711], ["Y", 0.1697, 0.8161, 0.7428], ["N", 0.6898, 0.3499, 0.654], ["Ta", 0.7971, 0.5053, 0.9351], ["Ta", 0.1343, 0.2574, 0.7429], ["O", 0.3652, 0.1575, 0.6512], ["O", 0.4892, 0.8717, 0.8639], ["O", 0.3376, 0.7718, 0.7616], ["Ta", 0.1672, 0.1621, 0.934], ["O", 0.1364, 0.3045, 0.858], ["Ta", 0.6467, 0.2295, 0.7955], ["O", 0.5302, 0.8658, 0.8084], ["Y", 0.5786, 0.9405, 0.7589], ["Ta", 0.1824, 0.6781, 0.6726], ["N", 0.7336, 0.0949, 0.8824], ["N", 0.01, 0.0223, 0.9565], ["O", 0.1634, 0.6574, 0.866], ["N", 0.367, 0.5952, 0.8518], ["Ta", 0.2351, 0.1169, 0.7989], ["N", 0.8475, 0.6493, 0.6619], ["Ta", 0.3159, 0.4926, 0.9361], ["O", 0.8271, 0.1774, 0.9599], ["O", 0.4778, 0.0061, 0.9611], ["Ta", 0.349, 0.7166, 0.883], ["N", 0.4445, 0.212, 0.7963], ["O", 0.7917, 0.6052, 0.8685], ["N", 0.4993, 0.2773, 0.7047], ["Ta", 0.238, 0.432, 0.8301], ["O", 0.0381, 0.5889, 0.7036], ["Ta", 0.0334, 0.0959, 0.8613], ["O", 0.1338, 0.3109, 0.6505], ["Y", 0.9766, 0.852, 0.9191], ["O", 0.5361, 0.4302, 0.7567], ["Y", 0.8154, 0.0384, 0.9291], ["O", 0.6683, 0.841, 0.9592], ["Ta", 0.5146, 0.4311, 0.7963], ["O", 0.4892, 0.4786, 0.6534], ["N", 0.9917, 0.6501, 0.9121], ["O", 0.567, 0.962, 0.7104], ["Y", 0.9302, 0.5404, 0.8017], ["O", 0.8377, 0.677, 0.9584], ["N", 0.6784, 0.8308, 0.6581], ["Ta", 0.8527, 0.4917, 0.6764], ["O", 0.8798, 0.7746, 0.7974], ["O", 0.3252, 0.1442, 0.9582], ["Ta", 0.9612, 0.5788, 0.8692], ["O", 0.1833, 0.324, 0.9611], ["O", 0.8985, 0.4234, 0.8448], ["N", 0.7274, 0.1026, 0.8013], ["N", 0.5325, 0.0027, 0.6526], ["N", 0.4815, 0.5413, 0.9597], ["Ta", 0.9259, 0.911, 0.7683], ["Ta", 0.1402, 0.6606, 0.9378], ["O", 0.309, 0.8281, 0.914], ["O", 0.1931, 0.5508, 0.9125], ["O", 0.609, 0.1761, 0.8414], ["O", 0.3178, 0.0335, 0.7306], ["O", 0.8004, 0.4176, 0.7171], ["O", 0.7769, 0.829, 0.9109], ["O", 0.9018, 0.1124, 0.8363], ["Ta", 0.5194, 0.7002, 0.8244], ["O", 0.2663, 0.6174, 0.9635], ["Ta", 0.6194, 0.6845, 0.9317], ["O", 0.7562, 0.8921, 0.7602], ["Ta", 0.6672, 0.9821, 0.6749], ["N", 0.0421, 0.1136, 0.7821], ["O", 0.2031, 0.0186, 0.9136], ["Ta", 0.9971, 0.1931, 0.6766], ["N", 0.7089, 0.8423, 0.8431], ["O", 0.8298, 0.1494, 0.652], ["O", 0.0016, 0.0183, 0.6552], ["O", 0.8456, 0.0282, 0.6985], ["Ta", 0.3632, 0.0131, 0.9328], ["Ta", 0.4525, 0.2149, 0.7445], ["O", 0.1267, 0.1876, 0.706], ["O", 0.1573, 0.9393, 0.7823], ["Ta", 0.9517, 0.4093, 0.7353], ["Y", 0.8673, 0.849, 0.6845], ["O", 0.6875, 0.3658, 0.9609], ["O", 0.0075, 0.5187, 0.6507], ["N", 0.1049, 0.4325, 0.8018], ["N", 0.5764, 0.149, 0.7577], ["O", 0.6641, 0.5398, 0.9183], ["O", 0.6935, 0.4253, 0.8033], ["N", 0.4612, 0.6635, 0.9105], ["N", 0.028, 0.1136, 0.9024], ["N", 0.4005, 0.5702, 0.7916], ["Ta", 0.9257, 0.2265, 0.7922], ["Ta", 0.5106, 0.33, 0.666], ["O", 0.3056, 0.6421, 0.6528], ["O", 0.9874, 0.6984, 0.836], ["O", 0.0607, 0.59, 0.7609], ["O", 0.1817, 0.8344, 0.959], ["Y", 0.3955, 0.0134, 0.6857], ["Ta", 0.6658, 0.2164, 0.8807], ["N", 0.6247, 0.5995, 0.821], ["O", 0.7976, 0.3928, 0.8995], ["N", 0.1999, 0.4565, 0.7386]]}, "definitions": "The barrier for holes is the channel's valence edge less the insulator's, and that for electrons is the insulator's conduction edge less the channel's. By our own rule, the glass's valence edge passes over one filled level for every 20 anions, which in oxides usually puts it 0.2 to 0.7 eV under the highest, and with nitrogen can put it further. Its conduction edge passes over up to as many empty levels that are spread over fewer than ten atoms.", "run_times": ["r²SCAN and HSE06 on the channel's crystal (4 atoms): 11 s on 16 vCPUs (Intel Xeon).", "melt, quench and vibrations of the glass with PET-MAD, 6 runs (105 atoms): 1,091 to 4,644 s each on 4 vCPUs (AMD EPYC, Intel Xeon).", "r²SCAN relaxation of the glass in the DFT code, 6 runs (105 atoms): 288 to 710 s each on 16 vCPUs (Intel Xeon).", "levels of the glass in the DFT code, once with HSE06 and twice with dielectric-dependent PBE0, 6 runs (105 atoms): 411 to 767 s each on 16 vCPUs (Intel Xeon).", "melt and quench of the insulator on the channel with PET-MAD, 10 runs (281 atoms): 722 to 2,167 s each on 16 vCPUs (AMD EPYC, Intel Xeon).", "r²SCAN relaxation of the stack in the DFT code, 10 runs (371 atoms): 371 to 857 s each on 16 vCPUs (Intel Xeon)."]}